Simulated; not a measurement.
{"formula": "Rb3GeCl7", "space_group": "P4/mbm", "property": "spin–orbit splittings at the band edges", "method": {"name": "r²SCAN with spin–orbit coupling", "program": "dft", "known_error": "In our tests on 11 semiconductors with no atom heavier than tellurium, r²SCAN's split-off energies were typically 5% under the measured ones (in Carrier and Wei, arXiv:cond-mat/0403409), while its gaps are usually too narrow, and its spin splittings have had only one test against measurement (Sakano et al., arXiv:1205.3005)."}, "notes": ["The bands, and so the gap, were made self-consistent with spin–orbit coupling, with no atom moved.", "The crystal has an inversion, which with time reversal keeps every level twofold, so no band's spins are split.", "The remaining notes are on the crystal's structure and ground state.", "The gap of a halide in r²SCAN+rVV10 is typically 25 to 35% too narrow, by our tests."], "values": {"r²SCAN_gap_without_the_coupling_eV": 2.58, "r²SCAN_gap_with_the_coupling_eV": 2.56, "valence_top_at": "Γ", "conduction_bottom_at": "Γ", "valence_spin_splitting_meV": 0, "valence_spin_splitting_coefficient_α_eV_Å": 0, "conduction_spin_splitting_meV": 0, "conduction_spin_splitting_coefficient_α_eV_Å": 0}, "structure": {"cell": {"a": 9.59, "c": 6.857}, "sites": [["Rb", "2a", 0, 0, 0], ["Rb", "4h", 0.1768, 0.6768, 0.5], ["Ge", "2d", 0, 0.5, 0], ["Cl", "2b", 0, 0, 0.5], ["Cl", "4g", 0.1676, 0.6676, 0], ["Cl", "8k", 0.3809, 0.8809, 0.2406]], "relaxed_in": "r²SCAN+rVV10", "starting_structure": "a calculated one from the Open Quantum Materials Database"}, "ground_state": {"method": "r²SCAN+rVV10", "program": "dft", "energy_above_hull_meV_per_atom": 46, "magnetic_order": "none"}, "notes_on_the_results": {"notes": ["Without the coupling, neither edge is a threefold level that lies clear of the other bands, so no split-off energy is given."]}, "run_times": {"this_property": ["r²SCAN single point, 2 runs (22 atoms): 16 s (16 k-points) and 35 s (72 k-points) on 4 vCPUs (Intel Xeon).", "r²SCAN single point with band energies (22 atoms, 16 k-points, bands at 37 k-points): 18 s on 16 vCPUs (Intel Xeon).", "r²SCAN single point with band energies (22 atoms, 16 k-points, bands at 13 k-points): 30 s on 4 vCPUs (Intel Xeon).", "r²SCAN+SOC single point with band energies (22 atoms, 16 k-points, with a search for the band edges over many further k-points): 23 s on 16 vCPUs (Intel Xeon).", "Together these used 16 vCPU-minutes."]}}